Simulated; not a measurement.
{"formula": "Rh7Ge", "space_group": "Fm-3m", "property": "Bader charges", "method": {"name": "r²SCAN, with Bader's analysis of the density", "program": "our DFT code", "known_error": "In our tests on over 100 crystals, our DFT code's and VASP's mean charges of an element differed by 0.01 e in the median, and by about 0.3 e at most, in perchlorates, where our DFT code's match a calculation with all the electrons."}, "notes": ["Sites are numbered by element in the order of the structure's list, and are given only where an element's atoms differ by 0.05 e or more.", "A Bader charge is not an oxidation state: in a salt it's usually smaller, and in an alloy it also counts how the atoms share the space.", "Our own script averages the atoms' charges, and gives any maximum of the density on a bond between two like atoms of a non-metal or metalloid to those atoms.", "Electrons between the atoms, as in an electride, count as an atom's unless the density has a maximum there."], "structure": {"cell": {"a": 7.608}, "sites": [["Rh", "4a", 0, 0, 0], ["Rh", "24d", 0, 0.25, 0.25], ["Ge", "4b", 0.5, 0.5, 0.5]], "relaxed_in": "r²SCAN", "starting_structure": "a calculated one from the Alexandria database"}, "values": {"mean_charges_e": {"Rh": -0.07, "Ge": 0.51}, "charges_of_unlike_sites_e": {"Rh1": -0.03, "Rh2": -0.08}, "mean_basin_volumes_Å3": {"Rh": 14.0, "Ge": 12.1}}, "ground_state": {"method": "r²SCAN", "program": "our DFT code", "energy_above_hull_meV_per_atom": 36, "magnetic_order": "none"}, "run_times": {"this_property": ["Our DFT code, r²SCAN single point with Bader charges (8 atoms, 9×9×9 k-mesh): 12 s on 4 vCPUs (AMD EPYC)."]}}